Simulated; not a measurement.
{"formula": "CaNiAl", "space_group": "Pnma", "property": "Bader charges", "method": {"name": "r²SCAN, with Bader's analysis of the density", "program": "our DFT code", "known_error": "In our tests on over 100 crystals, our DFT code's and VASP's mean charges of an element differed by 0.01 e in the median, and by about 0.3 e at most, in perchlorates, where our DFT code's match a calculation with all the electrons."}, "notes": ["A Bader charge is not an oxidation state: in a salt it's usually smaller, and in an alloy it also counts how the atoms share the space.", "Our own script averages the atoms' charges, and gives any maximum of the density on a bond between two like atoms of a non-metal or metalloid to those atoms.", "Electrons between the atoms, as in an electride, count as an atom's unless the density has a maximum there."], "caution": "The crystal's structure or ground state is in some doubt; see the notes after the results.", "structure": {"cell": {"a": 6.966, "b": 4.102, "c": 7.8}, "sites": [["Ca", "4c", 0.0295, 0.25, 0.173], ["Ni", "4c", 0.2893, 0.25, 0.8748], ["Al", "4c", 0.1343, 0.25, 0.5565]], "relaxed_in": "r²SCAN", "starting_structure": "a calculated one from the Alexandria database"}, "values": {"mean_charges_e": {"Ca": 1.29, "Ni": -1.98, "Al": 0.7}, "mean_basin_volumes_Å3": {"Ca": 13.7, "Ni": 26.6, "Al": 15.4}}, "ground_state": {"method": "r²SCAN", "program": "our DFT code", "energy_above_hull_meV_per_atom": 109, "magnetic_order": "none"}, "notes_on_the_results": {"notes": ["The remaining notes are on the crystal's structure and ground state.", "Another structure of this formula, one built by analogy with a form of CaPdAl, in space group Pbcm, lies 42 meV per atom below the crystal."]}, "run_times": {"this_property": ["Our DFT code, r²SCAN single point with Bader charges (12 atoms, 420 k-points): 15 s on 16 vCPUs (Intel Xeon)."]}}